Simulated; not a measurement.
{"formula": "Ga2AsP", "space_group": "R3m", "property": "point defect", "of": {"defect": "As vacancy"}, "method": {"name": "DD-RSH-CAM supercell at one k-point, with the atoms held where r²SCAN left them after a search in PBEsol, and corrected for its size", "program": "VASP 6.6.1, with our DFT code for the band gap and the permittivities, and pydefect 0.10.1 for the correction", "known_error": "Seven anion vacancies' levels were 0.2 eV from measured ones on average."}, "notes": ["Charges from +3 to −3 were calculated, in a supercell of 48 atoms whose images lie 10.4 Å apart. There, at one mean-value k-point, away from Γ, VASP relaxed 19 defect structures with PBEsol, and then, with r²SCAN, the best at each charge that the defect held. A relaxation stops, often at its first step in the second functional, once it is predicted to gain under 4 meV more in the first or 8 meV in the second, and that gain is counted. One that runs out of steps may have up to 50 meV left. The size correction (after Kumagai and Oba) uses a static permittivity of 12.3 to 12.4 by axis.", "Only the nearest neighbours are listed, so longer bonds may be left out.", "The remaining notes are on the crystal's structure and ground state.", "The gap in r²SCAN is typically 20 to 30% too narrow, by our tests."], "caution": "Some of these results are doubtful; see the notes after them.", "structure": {"cell": {"a": 3.93, "c": 19.261}, "sites": [["Ga", "3a", 0, 0, 0], ["Ga", "3a", 0, 0, 0.4952], ["As", "3a", 0, 0, 0.6224], ["P", "3a", 0, 0, 0.1226]], "relaxed_in": "r²SCAN", "starting_structure": "a calculated one from the Materials Project"}, "values": {"host_band_gap_eV": 1.92, "stable_charges": [1, 0, -1, -2, -3], "further_charges_may_be_stable": true, "transition_levels": [{"charges": "+1/0", "above_valence_band_eV": 0.79, "below_conduction_band_eV": 1.13}, {"charges": "0/-1", "above_valence_band_eV": 0.85, "below_conduction_band_eV": 1.07}, {"charges": "-1/-2", "above_valence_band_eV": 1.6, "below_conduction_band_eV": 0.32}, {"charges": "-2/-3", "above_valence_band_eV": 1.77, "below_conduction_band_eV": 0.15}]}, "ground_state": {"method": "r²SCAN", "program": "our DFT code", "energy_above_hull_meV_per_atom": 10, "magnetic_order": "none"}, "notes_on_the_results": {"notes": ["VASP then ran DD-RSH-CAM on seven of the defect's structures and on the perfect cell, with the atoms held. Those are the states that were stable in r²SCAN or might become so, and the hybrid hasn't tested any other charge. The valence-band top is the perfect cell's highest level, moved by r²SCAN's step from its k-point to the true top, and the gap of 1.9 eV is DD-RSH-CAM's by our DFT code. DD-RSH-CAM's share of exact exchange falls from 100% at short range to 10% at long range, which is the inverse of the crystal's electronic permittivity, and is half way between at 0.4 Å.", "As the Fermi level rises through the gap, the defect's charge goes from +1 to 0, then −1, then −2, then −3. (+1/0) lies 0.79 eV above the valence-band top and 1.13 eV below the conduction-band bottom. (0/−1) lies 0.85 eV above the valence-band top and 1.07 eV below the conduction-band bottom. (−1/−2) lies 1.60 eV above the valence-band top and 0.32 eV below the conduction-band bottom. (−2/−3) lies 1.77 eV above the valence-band top and 0.15 eV below the conduction-band bottom.", "Counting from the valence-band top, the study from r²SCAN's energies, in HSE06's gap of 1.9 eV, has (+1/0) at 0.64 eV; (0/−1) at 0.79 eV; (−1/−2) at 1.32 eV; (−2/−3) at 1.75 eV. That puts (+1/0) 1.21 eV, (0/−1) 1.07 eV, (−1/−2) 0.53 eV and (−2/−3) 0.11 eV below HSE06's conduction-band bottom.", "At a charge of +1, its 4 nearest Ga (at first 2.42 to 2.45 Å away) move by up to 0.4 Å outwards and 0.5 Å inwards. At a charge of 0, with one unpaired electron and 50% of the atoms' spin on two Ga, its 4 nearest Ga (at first 2.42 to 2.45 Å away) move by up to 0.3 Å outwards and 0.7 Å inwards. At a charge of −1, its 4 nearest Ga (at first 2.42 to 2.45 Å away) move by 0.3 to 0.5 Å inwards. At a charge of −2, with one unpaired electron and 33% of the atoms' spin on one Ga, one Ga atom nearby moves 1.2 Å towards the site, and then has 3 Ga at 2.58 to 3.07 Å, 1 P at 2.66 Å and 2 As at 2.79 Å. At a charge of −3, its 4 nearest Ga (at first 2.42 to 2.45 Å away) move by 0.5 to 0.7 Å inwards.", "That near the conduction-band bottom, and at so high a charge, (−2/−3) may not lie in the gap at all, given the error of the correction for the cell's size.", "The study in r²SCAN has these doubts, which the hybrid hasn't tested. With the Fermi level at the conduction-band bottom, P on As's site and a distant vacancy of P together cost 1.0 eV less, so there this vacancy may turn into such a pair.", "The charges 0 and −2 are stable by 0.08 eV at most, which is within this method's error, so they may not all be stable.", "The remaining notes are on the crystal's structure and ground state.", "Another structure of this formula, one from Alexandria in space group I-42d, lies 6 meV per atom below the crystal."]}, "run_times": {"this_property": ["Our DFT code, r²SCAN DFPT permittivity and Born charges with their ground state (4 atoms, 256 k-points, 864-point k-mesh for the density and further k-points of its own for the field's response): 62 s on 4 vCPUs (AMD EPYC).", "Our DFT code, RPA@r²SCAN dielectric matrix at one q-point with its ground state (4 atoms, 4 k-points, 771 empty bands, 150 eV screening cutoff): 8 s on 4 vCPUs (AMD EPYC).", "Our DFT code, DD-RSH-CAM single point (4 atoms, 196 k-points): 28 s on 16 vCPUs (Intel Xeon).", "Our DFT code, DD-RSH-CAM's screened stand-in single point with band energies (4 atoms, 196 k-points, bands at 1 k-point): 35 s on 16 vCPUs (Intel Xeon).", "Our DFT code, r²SCAN single point (4 atoms, 108 k-points): 2 s on 4 vCPUs (AMD EPYC 9R45).", "Our DFT code, HSE06 single point with band energies (4 atoms, 196 k-points, bands at 1 k-point): 16 s on 16 vCPUs (AMD EPYC).", "Our DFT code, r²SCAN single point with band energies (4 atoms, 256 k-points, bands at 4 k-points): 5 s on 4 vCPUs (Intel Xeon 6975P-C).", "Our DFT code, r²SCAN DFPT Γ-point phonons, permittivity and Born charges with their ground state (4 atoms, 256 k-points, 864-point k-mesh for the density and further k-points of its own for the field's response): 1.8 min on 4 vCPUs (AMD EPYC).", "pydefect, finite-size charge corrections, 28 runs: 1 to 4 s each on 4 vCPUs, summing to 59 s.", "Its runs, timed or not, include those on the perfect crystal, and the semilocal search for the defect's structures."]}}